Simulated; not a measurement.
{"formula": "Sc2SbTe", "space_group": "P4/mmm", "property": "surface energy and work function", "of": {"face": "(1 0 0)", "termination": "half a plane of ScSb, with ScTe at 2.07 Å beneath it as cut"}, "method": {"name": "r²SCAN+rVV10 on a slab", "program": "dft", "known_error": "In our r²SCAN tests, work functions were 0.2 eV too low on average and up to 0.7 (37 faces of 16 crystals), and five elements' mean surface energies within 21% of measurement; compounds' are untested."}, "notes": ["The surface stress is rough: in our test on one face of a metal, it went from 0.8 to 1.9 N/m with the mesh and the thickness.", "The cut leaves half of one plane on each side, and a face that ends in a whole plane can have very different values.", "The cut breaks 8.3 Sc–Sb (2.93 Å) and 8.3 Sc–Te (2.93 Å) bonds per nm², for the two new faces together.", "The slab is bare and stoichiometric. A learned potential (PET-OMat) chose its cut and starting positions, from which r²SCAN+rVV10 relaxed it. A reconstruction may have been missed, and no other thickness was tried.", "The values leave out spin–orbit coupling."], "caution": "The crystal's structure or ground state is in some doubt; see the notes after the results.", "values": {"surface_energy_J_per_m2": 0.91, "work_function_eV": 3.81, "tensile_surface_stress_averaged_over_directions_N_per_m": 0.9, "outer_atoms_move_out_from_slab_middle_A": {"Sc": -0.39, "Sb": 0.1}}, "structure": {"cell": {"a": 4.141, "c": 5.853}, "sites": [["Sc", "1a", 0, 0, 0], ["Sc", "1d", 0.5, 0.5, 0.5], ["Sb", "1b", 0, 0, 0.5], ["Te", "1c", 0.5, 0.5, 0]], "relaxed_in": "r²SCAN+rVV10", "starting_structure": "a calculated one from the Alexandria database", "slab": {"atoms": 32, "thickness_A": 16.6, "surface_cell": {"a": 5.85, "b": 8.28, "gamma": 90.0}}}, "ground_state": {"method": "r²SCAN+rVV10", "program": "dft", "energy_above_hull_meV_per_atom": 40, "magnetic_order": "none"}, "notes_on_the_results": {"notes": ["Another cut of this face gives 0.9 J/m².", "The remaining notes are on the crystal's structure and ground state.", "The crystal lies 40 meV per atom above another structure of this formula, one built by analogy with a form of Sc₂CTe, in space group P6_3/mmc."]}, "run_times": {"this_property": ["The learned potential PET-OMat, first guess at the structure, which DFT may not use (4 atoms): 7 s on 4 vCPUs (AMD EPYC).", "The learned potential PET-OMat, screening and relaxations of candidate slabs, 3 runs (at most 112 atoms): from 18 s (1 face) to 1.7 min (12 faces) on 16 vCPUs, summing to 2.5 min.", "r²SCAN+rVV10 relaxation in a fixed cell, 4 runs (cell with vacuum): from 14 s (12 atoms, 81 k-points, 4 steps) to 66 s (32 atoms, 35 k-points, 5 steps) on 16 vCPUs (Intel Xeon), summing to 2.4 min.", "r²SCAN+rVV10 single point, 5 runs: from 9 s (12 atoms, 196 k-points, cell with vacuum) to 54 s (32 atoms, 70 k-points, cell with vacuum) on 16 vCPUs, summing to 2.8 min.", "r²SCAN+rVV10 single point, 2 runs (4 atoms): 19 s (2,352 k-points) and 47 s (2,300 k-points) on 4 vCPUs (Intel Xeon).", "Together these used 2.1 vCPU-hours.", "These runs were for 4 cuts of its faces together."]}}